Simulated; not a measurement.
{"formula": "CaLaRhCu", "space_group": "Amm2", "property": "plasma frequency and Fermi velocity", "method": {"name": "r²SCAN", "program": "The DFT code and BoltzTraP2 26.3.1", "known_error": "In our tests on 28 metals, its plasma frequencies missed the measured ones by 13% in the median and were mostly too high, most of all in the magnets Fe and FeSn, at 1.7 and 2.6 times the measured."}, "notes": ["BoltzTraP2 interpolated the bands from 342 irreducible k-points. The sums over the Fermi surface are at 300 K, without spin–orbit coupling. The plasma frequency is Drude's, unscreened. All electrons are taken to have one mean free path λ, which isn't calculated. Correlations that make electrons heavier are left out."], "values": {"plasma_frequency_eV": 3.69, "rms_fermi_velocity_1e5_m_per_s": 4.48, "resistivity_times_mean_free_path_1e-16_ohm_m2": 17.0, "lowest_plasma_frequency_eV": 3.58, "highest_plasma_frequency_eV": 3.75, "resistivity_times_mean_free_path_along_best_axis_1e-16_ohm_m2": 16.5, "resistivity_times_mean_free_path_along_worst_axis_1e-16_ohm_m2": 17.4}, "structure": {"cell": {"a": 4.127, "b": 4.033, "c": 11.288}, "sites": [["Ca", "2a", 0, 0, 0], ["La", "2b", 0.5, 0, 0.277], ["Rh", "2a", 0, 0, 0.7156], ["Cu", "2b", 0.5, 0, 0.5718]], "relaxed_in": "r²SCAN", "starting_structure": "a calculated one from the Alexandria database"}, "ground_state": {"method": "r²SCAN", "program": "dft", "energy_above_hull_meV_per_atom": 28, "magnetic_order": "none"}, "notes_on_the_results": {"notes": ["The plasma frequency is 3.75 eV along a, 3.74 along b and 3.58 along c, with a root mean square of 3.69. On their own k-mesh, these sums have 0.61 states per eV and atom at the Fermi level.", "The resistivity times λ is 16.5 × 10⁻¹⁶ Ω m² along b, 17.2 along c and 17.4 along a, with a harmonic mean of 17.0."]}, "run_times": {"this_property": ["r²SCAN single point with band energies, 3 runs (4 atoms, 480 k-points): from 22 s (bands at 149 k-points) to 28 s (bands at 320 k-points) on 4 vCPUs (AMD EPYC), summing to 73 s.", "BoltzTraP2, band interpolation and Boltzmann transport, 2 runs (4 atoms, 2 bands): 3 s (149 irreducible k-points) and 3 s (342 irreducible k-points) on 4 vCPUs (Intel Xeon).", "Together these used 5.3 vCPU-minutes."]}}